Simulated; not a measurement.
{"formula": "Lu2Co12P7", "space_group": "P-6", "property": "magnetocrystalline anisotropy and orbital moments", "method": {"name": "r²SCAN with spin–orbit coupling, in the projected form, by second variation, summed by tetrahedra, without the spins' canting", "program": "dft", "known_error": "On 20 ferromagnetic metals in our tests, given their measured structures and orders, it had the measured easy direction for 16 and the anisotropy constant within a factor of two for 10, but another order can reverse its sign. r²SCAN has no unique form for spins that can tilt. On 60 random magnets with small cells, in the DFT code but with smearing, older PAW data and coarser k-meshes, the spin–orbit part in its multicollinear form, which we trust less, differed from the projected form's by a median of 21%, and had the other sign for 6."}, "notes": ["The anisotropy is for 0 K, and includes the dipolar energy. We haven't tested the orbital moments against measurements.", "An element's sites are numbered as they come in the structure.", "The remaining notes are on the crystal's structure and ground state.", "r²SCAN puts the magnetic metals Cr, Fe and Co too low in energy beside many of their compounds, so one that has been made can seem unstable, most of all where that element is among its competing phases.", "r²SCAN can give a metal moments that are too large, or that the real one lacks, and can choose the wrong order."], "caution": "Some of these results are doubtful; see the notes after them.", "values": {"anisotropy_constant_MJ_per_m3": 0.051, "anisotropy_energy_meV_per_magnetic_atom": 0.013, "easy_axis": "c", "direction_is_clear_of_the_k_point_error": false, "spin_magnetisation_T": 0.31, "orbital_moments_μB": {"spins along c": {"Lu1": -0.002, "Co1": 0.01, "Co3": 0.001, "Co4": 0.046}, "spins along a": {"Lu1": 0.005, "Co1": 0.014, "Co3": 0.003, "Co4": 0.043}}}, "measured": ["Measured: saturation moment per atom 0.19 μB."], "structure": {"cell": {"a": 8.889, "c": 3.55}, "sites": [["Lu", "1a", 0, 0, 0], ["Lu", "1d", "1/3", "2/3", 0.5], ["Co", "3j", 0.0999, 0.3935, 0], ["Co", "3j", 0.3935, 0.215, 0], ["Co", "3k", 0.0495, 0.7678, 0.5], ["Co", "3k", 0.5367, 0.1037, 0.5], ["P", "1e", "2/3", "1/3", 0], ["P", "3j", 0.0774, 0.6292, 0], ["P", "3k", 0.2608, 0.0417, 0.5]], "relaxed_in": "r²SCAN", "starting_structure": "a calculated one from the Materials Project"}, "ground_state": {"method": "r²SCAN", "program": "dft", "energy_above_hull_meV_per_atom": 1, "magnetic_order": "ferromagnetic"}, "notes_on_the_results": {"notes": ["Spin–orbit coupling is added to the collinear state by second variation. In r²SCAN the spin moments within atomic spheres are Co1 0.54, Co2 0.34, Co3 0.28, Co4 1.24, P1 −0.04 μB. The magnetic atoms are taken to be those of Co1 and Co4.", "The easy axis comes out as c. Spins at right angles to it, along a, cost 0.0129 meV per magnetic atom more, so K = 0.051 MJ/m³, to within about 0.040 from the k-points and how they are summed. K is too near its error, so which direction is easier isn't settled.", "In meV per magnetic atom, the energy along a less that along c is made of +0.0316 from spin–orbit coupling in second variation with smearing, −0.0203 from removing the smearing and +0.0016 from the dipolar fields between the atoms (without a sample's shape). Half the change in each element's spin–orbit energy is Lu −0.0107, Co +0.0476, P −0.0006. That splits what two elements cause together equally between them, and would add up to the first part if second order were exact. The shares leave out what removing the smearing adds, so they are at best a rough guide to which element causes the anisotropy.", "Orbital moments are means over a site's atoms, projected on orthogonalised (Löwdin) atomic orbitals, in second variation, and positive where parallel to the atom's spin.", "The anisotropy field 2|K|/M would be 0.42 T and the hardness 0.83, but no field, magnetic hardness or energy product is given as a value, since K's sign isn't settled.", "The dipolar part is summed over the spin density of the run without spin–orbit coupling. It leaves out each atom's field on itself, taking an atom to be all the points that lie nearest to it.", "In its projected form, r²SCAN sees the spin density only along the direction that is being tested, so a tilt of the spins away from that direction has no exchange field. Symmetry lets the spins cant when they lie along some of these directions. The projected form leaves out the energy of that canting, which can exceed the whole anisotropy, and reverse its sign.", "The finest k-mesh has 2,200 points. The directions' energies are summed on it by tetrahedra, which have no smearing but converge more slowly with the k-mesh. The density, the spin and orbital moments and the elements' shares have a Gaussian smearing of 0.1 eV. The PAW data and the cutoff, of 561 eV, are the defaults of the DFT code."]}, "run_times": {"this_property": ["r²SCAN single point (21 atoms, 275 k-points, spin-polarised): 64 s on 8 vCPUs (Intel Xeon).", "NumPy and SciPy, dipolar sum over the spin density: 8 s on 8 vCPUs (Intel Xeon).", "r²SCAN single point with force-theorem magnetic anisotropy, continued from the converged state (21 atoms, 275 k-points, 2,200-point k-mesh for the non-self-consistent bands, spin-polarised): 13 min on 8 vCPUs (Intel Xeon).", "Together these used 1.9 vCPU-hours."]}}